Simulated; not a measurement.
{"material": "amorphous Ta₀.₈Ga₀.₂O₂.₃ on 4H-SiC", "family": "amorphous insulators on GaN and silicon carbide", "design": {"channel": "4H-SiC", "host": "Ta", "guest": "Ga", "share": 0.2, "nitrogen": 0}, "what": "one periodic stack of amorphous Ta₀.₈Ga₀.₂O₂.₃ and 4H-SiC(0001), with two interfaces", "formula": "Ga6Ta24C120H24O81Si120", "method": "Quenched from the melt with the learned potential PET-MAD, and partly relaxed in r²SCAN with the channel's inner planes held. The barriers use this stack's line-up, HSE06 edges for the channel, and dielectric-dependent PBE0 edges for the vibrating glass. The channel is two mirrored halves, whose backs are capped with hydrogen and face each other across a gap.", "check_against_measurements": {"summary": "Barriers for holes were compared with 18 photoemission values from three groups, mostly of simple oxides on GaN. A change of insulator within one group's values was 0.63 eV off, against 1.03 eV for predicting no change, but among the metal oxides alone it was hardly better than predicting no change. Barriers for electrons failed the same check (1.6 eV off, no better than no change), and oxynitrides, the interface's own dipole and the other properties are unchecked.", "properties": {"barrier for holes": {"bar": "missed, with an error in a change of 0.63 eV, where 0.5 was allowed and predicting no change gives 1.03", "least_change_taken_as_resolved": "0.65 eV"}}, "failed": {"barrier for electrons": "an error in a change of 1.63 eV, against a bar of 0.50 and 1.60 for predicting no change"}}, "known_limit": "Against 12 measured cases on GaN and SiC, ten of this method's conduction edges were within about 0.8 eV, as often high as low. MgO's was about 3 eV too low, and that of an oxide of Al and Ti 1.5 eV too high. So a change in the barrier for electrons between insulators was no better than predicting none.", "caveats": ["By our own rule, a cell is partly crystallised if its cations' strongest Bragg peak is over half a perfect crystal's. Glassy ones have 0.15 to 0.4 of it, and some lie between.", "The hybrid's gaps of these glasses can miss those of real films by about 2 eV either way. Silica's is 9.9 eV against a measured 8.9 (Afanas'ev and Stesmans, 2000), and MgO's barriers on GaN are 2.3 eV for holes and 0.1 for electrons, against a measured 1.2 and 2.8 (Supardan and colleagues, 2019)."], "quench_ps": 13.8, "partly_crystallised": false, "strongest_bragg_peak_of_the_cations": 0.402, "barriers_ev": {"electrons": 0.449, "holes": 2.193}, "r2scan_gap_at_one_k_point_ev": 1.861, "largest_force_left_ev_angstrom": 0.114, "structure_from_learned_potential": {"lattice_angstrom": [[9.228, 5.328, 0.0], [-9.228, 5.328, 0.0], [0.0, 0.0, 45.748]], "sites_fractional": [["Si", 0.0042, 0.5052, 0.5989], ["Si", 0.172, 0.8384, 0.5991], ["Si", 0.0028, 0.0063, 0.5998], ["Si", 0.1704, 0.3367, 0.5981], ["Si", 0.3338, 0.6661, 0.5998], ["Si", 0.3343, 0.1707, 0.5977], ["Si", 0.5018, 0.5049, 0.6011], ["Si", 0.6718, 0.8377, 0.5993], ["Si", 0.5036, 0.0046, 0.598], ["Si", 0.6739, 0.3371, 0.6], ["Si", 0.8376, 0.6658, 0.6015], ["Si", 0.8357, 0.1688, 0.5991], ["C", 0.1704, 0.6715, 0.5854], ["C", 0.3364, 0.0043, 0.5846], ["C", 0.1679, 0.1689, 0.5846], ["C", 0.3363, 0.5021, 0.5849], ["C", 0.5024, 0.8354, 0.5862], ["C", 0.5043, 0.3377, 0.5868], ["C", 0.6711, 0.6692, 0.5869], ["C", 0.837, 0.0036, 0.585], ["C", 0.6702, 0.1696, 0.5851], ["C", 0.8366, 0.5029, 0.585], ["C", 0.0024, 0.8369, 0.5872], ["C", 0.0025, 0.3364, 0.5858], ["Si", 0.1672, 0.6676, 0.5442], ["Si", 0.3337, 0.0006, 0.5437], ["Si", 0.1665, 0.1667, 0.5437], ["Si", 0.334, 0.5004, 0.5441], ["Si", 0.5003, 0.8334, 0.5444], ["Si", 0.501, 0.3346, 0.5447], ["Si", 0.6675, 0.6668, 0.545], ["Si", 0.834, 0.0005, 0.544], ["Si", 0.6674, 0.1674, 0.544], ["Si", 0.8336, 0.5006, 0.5443], ["Si", 0.9999, 0.8336, 0.5449], ["Si", 0.0002, 0.3338, 0.5442], ["C", 0.1667, 0.5, 0.5303], ["C", 0.3333, 0.8333, 0.5303], ["C", 0.1667, 1.0, 0.5303], ["C", 0.3333, 0.3333, 0.5303], ["C", 0.5, 0.6667, 0.5303], ["C", 0.5, 0.1667, 0.5303], ["C", 0.6667, 0.5, 0.5303], ["C", 0.8333, 0.8333, 0.5303], ["C", 0.6667, 1.0, 0.5303], ["C", 0.8333, 0.3333, 0.5303], ["C", 0.0, 0.6667, 0.5303], ["C", 0.0, 0.1667, 0.5303], ["Si", 0.1667, 0.5, 0.489], ["Si", 0.3333, 0.8333, 0.489], ["Si", 0.1667, 1.0, 0.489], ["Si", 0.3333, 0.3333, 0.489], ["Si", 0.5, 0.6667, 0.489], ["Si", 0.5, 0.1667, 0.489], ["Si", 0.6667, 0.5, 0.489], ["Si", 0.8333, 0.8333, 0.489], ["Si", 0.6667, 1.0, 0.489], ["Si", 0.8333, 0.3333, 0.489], ["Si", 0.0, 0.6667, 0.489], ["Si", 0.0, 0.1667, 0.489], ["C", 0.1667, 0.6667, 0.4752], ["C", 0.3333, 0.0, 0.4752], ["C", 0.1667, 0.1667, 0.4752], ["C", 0.3333, 0.5, 0.4752], ["C", 0.5, 0.8333, 0.4752], ["C", 0.5, 0.3333, 0.4752], ["C", 0.6667, 0.6667, 0.4752], ["C", 0.8333, 0.0, 0.4752], ["C", 0.6667, 0.1667, 0.4752], ["C", 0.8333, 0.5, 0.4752], ["C", 0.0, 0.8333, 0.4752], ["C", 0.0, 0.3333, 0.4752], ["Si", 0.1667, 0.6667, 0.4339], ["Si", 0.3333, 0.0, 0.4339], ["Si", 0.1667, 0.1667, 0.4339], ["Si", 0.3333, 0.5, 0.4339], ["Si", 0.5, 0.8333, 0.4339], ["Si", 0.5, 0.3333, 0.4339], ["Si", 0.6667, 0.6667, 0.4339], ["Si", 0.8333, 0.0, 0.4339], ["Si", 0.6667, 0.1667, 0.4339], ["Si", 0.8333, 0.5, 0.4339], ["Si", 0.0, 0.8333, 0.4339], ["Si", 0.0, 0.3333, 0.4339], ["C", 1.0, 0.5, 0.4203], ["C", 0.1667, 0.8333, 0.4203], ["C", 0.0, 0.0, 0.4203], ["C", 0.1667, 0.3333, 0.4203], ["C", 0.3333, 0.6667, 0.4203], ["C", 0.3333, 0.1667, 0.4203], ["C", 0.5, 0.5, 0.4203], ["C", 0.6667, 0.8333, 0.4203], ["C", 0.5, 1.0, 0.4203], ["C", 0.6667, 0.3333, 0.4203], ["C", 0.8333, 0.6667, 0.4203], ["C", 0.8333, 0.1667, 0.4203], ["Si", 1.0, 0.5, 0.3789], ["Si", 0.1667, 0.8333, 0.3789], ["Si", 0.0, 0.0, 0.3789], ["Si", 0.1667, 0.3333, 0.3789], ["Si", 0.3333, 0.6667, 0.3789], ["Si", 0.3333, 0.1667, 0.3789], ["Si", 0.5, 0.5, 0.3789], ["Si", 0.6667, 0.8333, 0.3789], ["Si", 0.5, 1.0, 0.3789], ["Si", 0.6667, 0.3333, 0.3789], ["Si", 0.8333, 0.6667, 0.3789], ["Si", 0.8333, 0.1667, 0.3789], ["C", 0.1667, 0.6667, 0.3651], ["C", 0.3333, 0.0, 0.3651], ["C", 0.1667, 0.1667, 0.3651], ["C", 0.3333, 0.5, 0.3651], ["C", 0.5, 0.8333, 0.3651], ["C", 0.5, 0.3333, 0.3651], ["C", 0.6667, 0.6667, 0.3651], ["C", 0.8333, 0.0, 0.3651], ["C", 0.6667, 0.1667, 0.3651], ["C", 0.8333, 0.5, 0.3651], ["C", 0.0, 0.8333, 0.3651], ["C", 0.0, 0.3333, 0.3651], ["H", 0.1667, 0.6667, 0.3417], ["H", 0.3333, 0.0, 0.3417], ["H", 0.1667, 0.1667, 0.3417], ["H", 0.3333, 0.5, 0.3417], ["H", 0.5, 0.8333, 0.3417], ["H", 0.5, 0.3333, 0.3417], ["H", 0.6667, 0.6667, 0.3417], ["H", 0.8333, 0.0, 0.3417], ["H", 0.6667, 0.1667, 0.3417], ["H", 0.8333, 0.5, 0.3417], ["H", 0.0, 0.8333, 0.3417], ["H", 0.0, 0.3333, 0.3417], ["Si", 0.9926, 0.4949, 0.0002], ["Si", 0.1665, 0.8391, 0.9974], ["Si", 0.9934, 0.9975, 0.9981], ["Si", 0.1612, 0.3342, 0.0002], ["Si", 0.3365, 0.6623, 0.9998], ["Si", 0.3342, 0.1659, 0.0016], ["Si", 0.496, 0.4921, 0.001], ["Si", 0.663, 0.8302, 0.0004], ["Si", 0.4906, 0.9926, 0.998], ["Si", 0.6622, 0.331, 0.0017], ["Si", 0.829, 0.6624, 0.0008], ["Si", 0.8326, 0.1658, 0.0017], ["C", 0.1656, 0.6663, 0.0104], ["C", 0.3303, 0.9975, 0.0141], ["C", 0.163, 0.1654, 0.0121], ["C", 0.3305, 0.4956, 0.0142], ["C", 0.4968, 0.8312, 0.0135], ["C", 0.498, 0.3305, 0.0158], ["C", 0.6622, 0.6628, 0.0136], ["C", 0.8302, 0.9977, 0.0142], ["C", 0.6612, 0.1612, 0.0125], ["C", 0.8305, 0.4976, 0.0149], ["C", 0.9977, 0.8324, 0.0123], ["C", 0.9968, 0.3329, 0.015], ["Si", 0.1667, 0.6672, 0.0539], ["Si", 0.3328, 0.9992, 0.055], ["Si", 0.1656, 0.1663, 0.0544], ["Si", 0.3329, 0.4992, 0.0552], ["Si", 0.4994, 0.8333, 0.0548], ["Si", 0.4998, 0.333, 0.056], ["Si", 0.6659, 0.666, 0.055], ["Si", 0.833, 0.9995, 0.0551], ["Si", 0.665, 0.165, 0.0546], ["Si", 0.8331, 0.4997, 0.0555], ["Si", 0.0001, 0.8337, 0.0543], ["Si", 0.9996, 0.3334, 0.0556], ["C", 0.1667, 0.5, 0.0687], ["C", 0.3333, 0.8333, 0.0687], ["C", 0.1667, 1.0, 0.0687], ["C", 0.3333, 0.3333, 0.0687], ["C", 0.5, 0.6667, 0.0687], ["C", 0.5, 0.1667, 0.0687], ["C", 0.6667, 0.5, 0.0687], ["C", 0.8333, 0.8333, 0.0687], ["C", 0.6667, 1.0, 0.0687], ["C", 0.8333, 0.3333, 0.0687], ["C", 0.0, 0.6667, 0.0687], ["C", 0.0, 0.1667, 0.0687], ["Si", 0.1667, 0.5, 0.1101], ["Si", 0.3333, 0.8333, 0.1101], ["Si", 0.1667, 1.0, 0.1101], ["Si", 0.3333, 0.3333, 0.1101], ["Si", 0.5, 0.6667, 0.1101], ["Si", 0.5, 0.1667, 0.1101], ["Si", 0.6667, 0.5, 0.1101], ["Si", 0.8333, 0.8333, 0.1101], ["Si", 0.6667, 1.0, 0.1101], ["Si", 0.8333, 0.3333, 0.1101], ["Si", 0.0, 0.6667, 0.1101], ["Si", 0.0, 0.1667, 0.1101], ["C", 0.1667, 0.6667, 0.1239], ["C", 0.3333, 0.0, 0.1239], ["C", 0.1667, 0.1667, 0.1239], ["C", 0.3333, 0.5, 0.1239], ["C", 0.5, 0.8333, 0.1239], ["C", 0.5, 0.3333, 0.1239], ["C", 0.6667, 0.6667, 0.1239], ["C", 0.8333, 0.0, 0.1239], ["C", 0.6667, 0.1667, 0.1239], ["C", 0.8333, 0.5, 0.1239], ["C", 0.0, 0.8333, 0.1239], ["C", 0.0, 0.3333, 0.1239], ["Si", 0.1667, 0.6667, 0.1651], ["Si", 0.3333, 0.0, 0.1651], ["Si", 0.1667, 0.1667, 0.1651], ["Si", 0.3333, 0.5, 0.1651], ["Si", 0.5, 0.8333, 0.1651], ["Si", 0.5, 0.3333, 0.1651], ["Si", 0.6667, 0.6667, 0.1651], ["Si", 0.8333, 0.0, 0.1651], ["Si", 0.6667, 0.1667, 0.1651], ["Si", 0.8333, 0.5, 0.1651], ["Si", 0.0, 0.8333, 0.1651], ["Si", 0.0, 0.3333, 0.1651], ["C", 1.0, 0.5, 0.1788], ["C", 0.1667, 0.8333, 0.1788], ["C", 0.0, 0.0, 0.1788], ["C", 0.1667, 0.3333, 0.1788], ["C", 0.3333, 0.6667, 0.1788], ["C", 0.3333, 0.1667, 0.1788], ["C", 0.5, 0.5, 0.1788], ["C", 0.6667, 0.8333, 0.1788], ["C", 0.5, 1.0, 0.1788], ["C", 0.6667, 0.3333, 0.1788], ["C", 0.8333, 0.6667, 0.1788], ["C", 0.8333, 0.1667, 0.1788], ["Si", 1.0, 0.5, 0.2202], ["Si", 0.1667, 0.8333, 0.2202], ["Si", 0.0, 0.0, 0.2202], ["Si", 0.1667, 0.3333, 0.2202], ["Si", 0.3333, 0.6667, 0.2202], ["Si", 0.3333, 0.1667, 0.2202], ["Si", 0.5, 0.5, 0.2202], ["Si", 0.6667, 0.8333, 0.2202], ["Si", 0.5, 1.0, 0.2202], ["Si", 0.6667, 0.3333, 0.2202], ["Si", 0.8333, 0.6667, 0.2202], ["Si", 0.8333, 0.1667, 0.2202], ["C", 0.1667, 0.6667, 0.2339], ["C", 0.3333, 0.0, 0.2339], ["C", 0.1667, 0.1667, 0.2339], ["C", 0.3333, 0.5, 0.2339], ["C", 0.5, 0.8333, 0.2339], ["C", 0.5, 0.3333, 0.2339], ["C", 0.6667, 0.6667, 0.2339], ["C", 0.8333, 0.0, 0.2339], ["C", 0.6667, 0.1667, 0.2339], ["C", 0.8333, 0.5, 0.2339], ["C", 0.0, 0.8333, 0.2339], ["C", 0.0, 0.3333, 0.2339], ["H", 0.1667, 0.6667, 0.2573], ["H", 0.3333, 0.0, 0.2573], ["H", 0.1667, 0.1667, 0.2573], ["H", 0.3333, 0.5, 0.2573], ["H", 0.5, 0.8333, 0.2573], ["H", 0.5, 0.3333, 0.2573], ["H", 0.6667, 0.6667, 0.2573], ["H", 0.8333, 0.0, 0.2573], ["H", 0.6667, 0.1667, 0.2573], ["H", 0.8333, 0.5, 0.2573], ["H", 0.0, 0.8333, 0.2573], ["H", 0.0, 0.3333, 0.2573], ["O", 0.647, 0.4676, 0.8421], ["O", 0.6385, 0.2186, 0.8657], ["O", 0.6352, 0.4529, 0.9172], ["O", 0.2651, 0.9989, 0.7381], ["Ta", 0.9934, 0.3235, 0.9362], ["O", 0.4613, 0.9515, 0.8974], ["Ta", 0.7529, 0.6966, 0.7168], ["Ta", 0.4895, 0.8356, 0.864], ["O", 0.6901, 0.8573, 0.6348], ["O", 0.1961, 0.8614, 0.6351], ["O", 0.3763, 0.4295, 0.8176], ["Ga", 0.6968, 0.0302, 0.7556], ["O", 0.7638, 0.8377, 0.6906], ["O", 0.1754, 0.3269, 0.6339], ["O", 0.1358, 0.4844, 0.8105], ["O", 0.7339, 0.0941, 0.7956], ["Ta", 0.451, 0.1251, 0.7205], ["O", 0.9765, 0.5957, 0.8616], ["O", 0.4499, 0.9406, 0.8337], ["Ta", 0.8141, 0.9918, 0.664], ["O", 0.4863, 0.7156, 0.9003], ["Ta", 0.2865, 0.5257, 0.8364], ["O", 0.8684, 0.5606, 0.801], ["O", 0.273, 0.7483, 0.9247], ["O", 0.0865, 0.084, 0.8597], ["O", 0.8339, 0.3172, 0.8288], ["Ta", 0.8015, 0.494, 0.9388], ["O", 0.0245, 0.1764, 0.8061], ["O", 0.187, 0.2219, 0.7369], ["O", 0.8514, 0.1711, 0.9656], ["Ta", 0.3254, 0.9613, 0.9306], ["O", 0.3633, 0.6448, 0.9647], ["O", 0.3283, 0.507, 0.7483], ["O", 0.4853, 0.4639, 0.9657], ["Ta", 0.0324, 0.042, 0.7359], ["O", 0.2516, 0.093, 0.6843], ["O", 0.2817, 0.135, 0.8154], ["O", 0.7835, 0.7084, 0.7593], ["O", 0.8215, 0.6402, 0.9653], ["Ga", 0.3618, 0.3842, 0.7252], ["O", 0.0085, 0.5158, 0.6342], ["O", 0.9925, 0.857, 0.7183], ["O", 0.3566, 0.1748, 0.9664], ["O", 0.3435, 0.4112, 0.9176], ["O", 0.4746, 0.3, 0.7316], ["Ta", 0.1981, 0.2203, 0.888], ["Ta", 0.6293, 0.1185, 0.8275], ["O", 0.4823, 0.6948, 0.8379], ["Ta", 0.9065, 0.5452, 0.6656], ["O", 0.2656, 0.6751, 0.8642], ["Ta", 0.6482, 0.1317, 0.9004], ["Ta", 0.4504, 0.3216, 0.9358], ["O", 0.848, 0.3682, 0.6821], ["O", 0.3322, 0.9094, 0.6932], ["O", 0.1413, 0.3509, 0.9647], ["O", 0.0401, 0.2111, 0.9122], ["Ta", 0.3363, 0.6008, 0.9251], ["O", 0.462, 0.9735, 0.9626], ["Ta", 0.9348, 0.737, 0.784], ["Ga", 0.8108, 0.9845, 0.947], ["O", 0.5543, 0.5843, 0.7199], ["Ta", 0.1764, 0.1968, 0.6635], ["O", 0.3008, 0.3769, 0.6842], ["Ta", 0.9564, 0.3084, 0.7981], ["Ga", 0.7063, 0.2107, 0.6622], ["O", 0.4965, 0.5112, 0.6364], ["Ta", 0.0869, 0.046, 0.8173], ["O", 0.0063, 0.1122, 0.6872], ["O", 0.8507, 0.6526, 0.6369], ["O", 0.5107, 0.1671, 0.923], ["O", 0.4996, 0.0199, 0.6341], ["O", 0.9853, 0.8397, 0.8217], ["O", 0.0636, 0.6723, 0.6902], ["O", 0.8278, 0.1582, 0.635], ["O", 0.6948, 0.3405, 0.6352], ["O", 0.7835, 0.5715, 0.696], ["O", 0.1838, 0.8803, 0.8958], ["Ta", 0.4264, 0.687, 0.7304], ["O", 0.6758, 0.0059, 0.8618], ["O", 0.3833, 0.2741, 0.868], ["O", 0.8183, 0.3214, 0.919], ["O", 0.0383, 0.9712, 0.7749], ["O", 0.5493, 0.2207, 0.8107], ["O", 0.9235, 0.3337, 0.7622], ["O", 0.0048, 0.0291, 0.6361], ["O", 0.8684, 0.0511, 0.7424], ["Ta", 0.4634, 0.3226, 0.8311], ["O", 0.2823, 0.7374, 0.7372], ["O", 0.5859, 0.1033, 0.7411], ["O", 0.5842, 0.8345, 0.7506], ["O", 0.9749, 0.9957, 0.9626], ["O", 0.3151, 0.1599, 0.6341], ["O", 0.9637, 0.4691, 0.9644], ["O", 0.6587, 0.3423, 0.9662], ["O", 0.5248, 0.1691, 0.6804], ["O", 0.1284, 0.4946, 0.9133], ["O", 0.4232, 0.6836, 0.6899], ["Ga", 0.8255, 0.4864, 0.8378], ["O", 0.9616, 0.6267, 0.9179], ["O", 0.6638, 0.8325, 0.965], ["Ta", 0.116, 0.6841, 0.8906], ["Ta", 0.3454, 0.0095, 0.6586], ["O", 0.21, 0.3901, 0.8658], ["O", 0.1822, 0.8745, 0.9619], ["O", 0.2697, 0.1393, 0.9168], ["O", 0.749, 0.0424, 0.916], ["Ga", 0.3871, 0.5599, 0.6596], ["Ta", 0.1609, 0.8015, 0.7221], ["O", 0.3257, 0.6532, 0.6347], ["O", 0.7073, 0.0562, 0.6827], ["O", 0.0641, 0.7255, 0.7593]]}, "structure_after_r2scan": {"lattice_angstrom": [[9.228, 5.328, 0.0], [-9.228, 5.328, 0.0], [0.0, 0.0, 45.748]], "sites_fractional": [["Si", 0.0034, 0.5036, 0.5985], ["Si", 0.1705, 0.836, 0.5986], ["Si", 0.001, 0.0046, 0.5992], ["Si", 0.1695, 0.3351, 0.5979], ["Si", 0.3328, 0.6644, 0.5995], ["Si", 0.3329, 0.1687, 0.5974], ["Si", 0.5005, 0.5031, 0.6008], ["Si", 0.6705, 0.8356, 0.5988], ["Si", 0.5024, 0.0033, 0.5977], ["Si", 0.673, 0.3362, 0.5998], ["Si", 0.836, 0.664, 0.601], ["Si", 0.8343, 0.167, 0.5988], ["C", 0.1694, 0.6698, 0.5852], ["C", 0.3352, 0.0026, 0.5845], ["C", 0.167, 0.1676, 0.5844], ["C", 0.3351, 0.5006, 0.5848], ["C", 0.5014, 0.8342, 0.5861], ["C", 0.5031, 0.336, 0.5869], ["C", 0.6697, 0.6674, 0.5867], ["C", 0.8355, 0.0019, 0.5848], ["C", 0.6691, 0.1685, 0.5851], ["C", 0.8358, 0.5014, 0.5849], ["C", 0.0013, 0.8356, 0.5871], ["C", 0.0016, 0.3348, 0.5858], ["Si", 0.1671, 0.6672, 0.5441], ["Si", 0.3336, 0.0003, 0.5436], ["Si", 0.1664, 0.1666, 0.5436], ["Si", 0.3338, 0.5001, 0.544], ["Si", 0.5001, 0.8332, 0.5444], ["Si", 0.5008, 0.3342, 0.5447], ["Si", 0.6672, 0.6664, 0.5448], ["Si", 0.8337, 0.0003, 0.5439], ["Si", 0.6673, 0.1672, 0.544], ["Si", 0.8335, 0.5003, 0.5441], ["Si", 0.9997, 0.8334, 0.5447], ["Si", 0.0, 0.3335, 0.5442], ["C", 0.1667, 0.5, 0.5303], ["C", 0.3333, 0.8333, 0.5303], ["C", 0.1667, 1.0, 0.5303], ["C", 0.3333, 0.3333, 0.5303], ["C", 0.5, 0.6667, 0.5303], ["C", 0.5, 0.1667, 0.5303], ["C", 0.6667, 0.5, 0.5303], ["C", 0.8333, 0.8333, 0.5303], ["C", 0.6667, 1.0, 0.5303], ["C", 0.8333, 0.3333, 0.5303], ["C", 0.0, 0.6667, 0.5303], ["C", 0.0, 0.1667, 0.5303], ["Si", 0.1667, 0.5, 0.489], ["Si", 0.3333, 0.8333, 0.489], ["Si", 0.1667, 1.0, 0.489], ["Si", 0.3333, 0.3333, 0.489], ["Si", 0.5, 0.6667, 0.489], ["Si", 0.5, 0.1667, 0.489], ["Si", 0.6667, 0.5, 0.489], ["Si", 0.8333, 0.8333, 0.489], ["Si", 0.6667, 1.0, 0.489], ["Si", 0.8333, 0.3333, 0.489], ["Si", 0.0, 0.6667, 0.489], ["Si", 0.0, 0.1667, 0.489], ["C", 0.1667, 0.6667, 0.4752], ["C", 0.3333, 0.0, 0.4752], ["C", 0.1667, 0.1667, 0.4752], ["C", 0.3333, 0.5, 0.4752], ["C", 0.5, 0.8333, 0.4752], ["C", 0.5, 0.3333, 0.4752], ["C", 0.6667, 0.6667, 0.4752], ["C", 0.8333, 0.0, 0.4752], ["C", 0.6667, 0.1667, 0.4752], ["C", 0.8333, 0.5, 0.4752], ["C", 0.0, 0.8333, 0.4752], ["C", 0.0, 0.3333, 0.4752], ["Si", 0.1667, 0.6667, 0.4339], ["Si", 0.3333, 0.0, 0.4339], ["Si", 0.1667, 0.1667, 0.4339], ["Si", 0.3333, 0.5, 0.4339], ["Si", 0.5, 0.8333, 0.4339], ["Si", 0.5, 0.3333, 0.4339], ["Si", 0.6667, 0.6667, 0.4339], ["Si", 0.8333, 0.0, 0.4339], ["Si", 0.6667, 0.1667, 0.4339], ["Si", 0.8333, 0.5, 0.4339], ["Si", 0.0, 0.8333, 0.4339], ["Si", 0.0, 0.3333, 0.4339], ["C", 1.0, 0.5, 0.4203], ["C", 0.1667, 0.8333, 0.4203], ["C", 0.0, 0.0, 0.4203], ["C", 0.1667, 0.3333, 0.4203], ["C", 0.3333, 0.6667, 0.4203], ["C", 0.3333, 0.1667, 0.4203], ["C", 0.5, 0.5, 0.4203], ["C", 0.6667, 0.8333, 0.4203], ["C", 0.5, 1.0, 0.4203], ["C", 0.6667, 0.3333, 0.4203], ["C", 0.8333, 0.6667, 0.4203], ["C", 0.8333, 0.1667, 0.4203], ["Si", 1.0, 0.5, 0.3789], ["Si", 0.1667, 0.8333, 0.3789], ["Si", 0.0, 0.0, 0.3789], ["Si", 0.1667, 0.3333, 0.3789], ["Si", 0.3333, 0.6667, 0.3789], ["Si", 0.3333, 0.1667, 0.3789], ["Si", 0.5, 0.5, 0.3789], ["Si", 0.6667, 0.8333, 0.3789], ["Si", 0.5, 1.0, 0.3789], ["Si", 0.6667, 0.3333, 0.3789], ["Si", 0.8333, 0.6667, 0.3789], ["Si", 0.8333, 0.1667, 0.3789], ["C", 0.1667, 0.6667, 0.3651], ["C", 0.3333, 0.0, 0.3651], ["C", 0.1667, 0.1667, 0.3651], ["C", 0.3333, 0.5, 0.3651], ["C", 0.5, 0.8333, 0.3651], ["C", 0.5, 0.3333, 0.3651], ["C", 0.6667, 0.6667, 0.3651], ["C", 0.8333, 0.0, 0.3651], ["C", 0.6667, 0.1667, 0.3651], ["C", 0.8333, 0.5, 0.3651], ["C", 0.0, 0.8333, 0.3651], ["C", 0.0, 0.3333, 0.3651], ["H", 0.1667, 0.6667, 0.3417], ["H", 0.3333, 0.0, 0.3417], ["H", 0.1667, 0.1667, 0.3417], ["H", 0.3333, 0.5, 0.3417], ["H", 0.5, 0.8333, 0.3417], ["H", 0.5, 0.3333, 0.3417], ["H", 0.6667, 0.6667, 0.3417], ["H", 0.8333, 0.0, 0.3417], ["H", 0.6667, 0.1667, 0.3417], ["H", 0.8333, 0.5, 0.3417], ["H", 0.0, 0.8333, 0.3417], ["H", 0.0, 0.3333, 0.3417], ["Si", 0.9932, 0.4955, 0.0002], ["Si", 0.1672, 0.8389, 0.9976], ["Si", 0.9946, 0.9979, 0.9981], ["Si", 0.1623, 0.3349, 0.0005], ["Si", 0.3367, 0.6631, 0.0001], ["Si", 0.3342, 0.1666, 0.0017], ["Si", 0.4963, 0.4931, 0.0008], ["Si", 0.6635, 0.8308, 0.0001], ["Si", 0.4917, 0.9931, 0.998], ["Si", 0.6621, 0.3315, 0.0015], ["Si", 0.8299, 0.6634, 0.0006], ["Si", 0.8331, 0.1657, 0.0016], ["C", 0.166, 0.6665, 0.0104], ["C", 0.331, 0.9981, 0.0139], ["C", 0.1635, 0.1659, 0.0122], ["C", 0.3311, 0.4964, 0.0143], ["C", 0.4976, 0.8318, 0.0135], ["C", 0.4983, 0.3312, 0.0157], ["C", 0.6631, 0.6635, 0.0133], ["C", 0.8308, 0.998, 0.0142], ["C", 0.6622, 0.1621, 0.0123], ["C", 0.8308, 0.4982, 0.0147], ["C", 0.9985, 0.8327, 0.0122], ["C", 0.9972, 0.3331, 0.0149], ["Si", 0.1667, 0.6671, 0.054], ["Si", 0.333, 0.9992, 0.0549], ["Si", 0.1656, 0.1664, 0.0545], ["Si", 0.333, 0.4991, 0.0553], ["Si", 0.4996, 0.8334, 0.0548], ["Si", 0.4999, 0.3332, 0.0559], ["Si", 0.6659, 0.666, 0.0549], ["Si", 0.833, 0.9994, 0.0551], ["Si", 0.6651, 0.1651, 0.0546], ["Si", 0.8329, 0.4996, 0.0554], ["Si", 0.0002, 0.8336, 0.0543], ["Si", 0.9995, 0.3333, 0.0556], ["C", 0.1667, 0.5, 0.0687], ["C", 0.3333, 0.8333, 0.0687], ["C", 0.1667, 1.0, 0.0687], ["C", 0.3333, 0.3333, 0.0687], ["C", 0.5, 0.6667, 0.0687], ["C", 0.5, 0.1667, 0.0687], ["C", 0.6667, 0.5, 0.0687], ["C", 0.8333, 0.8333, 0.0687], ["C", 0.6667, 1.0, 0.0687], ["C", 0.8333, 0.3333, 0.0687], ["C", 0.0, 0.6667, 0.0687], ["C", 0.0, 0.1667, 0.0687], ["Si", 0.1667, 0.5, 0.1101], ["Si", 0.3333, 0.8333, 0.1101], ["Si", 0.1667, 1.0, 0.1101], ["Si", 0.3333, 0.3333, 0.1101], ["Si", 0.5, 0.6667, 0.1101], ["Si", 0.5, 0.1667, 0.1101], ["Si", 0.6667, 0.5, 0.1101], ["Si", 0.8333, 0.8333, 0.1101], ["Si", 0.6667, 1.0, 0.1101], ["Si", 0.8333, 0.3333, 0.1101], ["Si", 0.0, 0.6667, 0.1101], ["Si", 0.0, 0.1667, 0.1101], ["C", 0.1667, 0.6667, 0.1239], ["C", 0.3333, 0.0, 0.1239], ["C", 0.1667, 0.1667, 0.1239], ["C", 0.3333, 0.5, 0.1239], ["C", 0.5, 0.8333, 0.1239], ["C", 0.5, 0.3333, 0.1239], ["C", 0.6667, 0.6667, 0.1239], ["C", 0.8333, 0.0, 0.1239], ["C", 0.6667, 0.1667, 0.1239], ["C", 0.8333, 0.5, 0.1239], ["C", 0.0, 0.8333, 0.1239], ["C", 0.0, 0.3333, 0.1239], ["Si", 0.1667, 0.6667, 0.1651], ["Si", 0.3333, 0.0, 0.1651], ["Si", 0.1667, 0.1667, 0.1651], ["Si", 0.3333, 0.5, 0.1651], ["Si", 0.5, 0.8333, 0.1651], ["Si", 0.5, 0.3333, 0.1651], ["Si", 0.6667, 0.6667, 0.1651], ["Si", 0.8333, 0.0, 0.1651], ["Si", 0.6667, 0.1667, 0.1651], ["Si", 0.8333, 0.5, 0.1651], ["Si", 0.0, 0.8333, 0.1651], ["Si", 0.0, 0.3333, 0.1651], ["C", 1.0, 0.5, 0.1788], ["C", 0.1667, 0.8333, 0.1788], ["C", 0.0, 0.0, 0.1788], ["C", 0.1667, 0.3333, 0.1788], ["C", 0.3333, 0.6667, 0.1788], ["C", 0.3333, 0.1667, 0.1788], ["C", 0.5, 0.5, 0.1788], ["C", 0.6667, 0.8333, 0.1788], ["C", 0.5, 1.0, 0.1788], ["C", 0.6667, 0.3333, 0.1788], ["C", 0.8333, 0.6667, 0.1788], ["C", 0.8333, 0.1667, 0.1788], ["Si", 1.0, 0.5, 0.2202], ["Si", 0.1667, 0.8333, 0.2202], ["Si", 0.0, 0.0, 0.2202], ["Si", 0.1667, 0.3333, 0.2202], ["Si", 0.3333, 0.6667, 0.2202], ["Si", 0.3333, 0.1667, 0.2202], ["Si", 0.5, 0.5, 0.2202], ["Si", 0.6667, 0.8333, 0.2202], ["Si", 0.5, 1.0, 0.2202], ["Si", 0.6667, 0.3333, 0.2202], ["Si", 0.8333, 0.6667, 0.2202], ["Si", 0.8333, 0.1667, 0.2202], ["C", 0.1667, 0.6667, 0.2339], ["C", 0.3333, 0.0, 0.2339], ["C", 0.1667, 0.1667, 0.2339], ["C", 0.3333, 0.5, 0.2339], ["C", 0.5, 0.8333, 0.2339], ["C", 0.5, 0.3333, 0.2339], ["C", 0.6667, 0.6667, 0.2339], ["C", 0.8333, 0.0, 0.2339], ["C", 0.6667, 0.1667, 0.2339], ["C", 0.8333, 0.5, 0.2339], ["C", 0.0, 0.8333, 0.2339], ["C", 0.0, 0.3333, 0.2339], ["H", 0.1667, 0.6667, 0.2573], ["H", 0.3333, 0.0, 0.2573], ["H", 0.1667, 0.1667, 0.2573], ["H", 0.3333, 0.5, 0.2573], ["H", 0.5, 0.8333, 0.2573], ["H", 0.5, 0.3333, 0.2573], ["H", 0.6667, 0.6667, 0.2573], ["H", 0.8333, 0.0, 0.2573], ["H", 0.6667, 0.1667, 0.2573], ["H", 0.8333, 0.5, 0.2573], ["H", 0.0, 0.8333, 0.2573], ["H", 0.0, 0.3333, 0.2573], ["O", 0.6469, 0.4548, 0.8433], ["O", 0.6559, 0.2103, 0.8669], ["O", 0.6372, 0.452, 0.9172], ["O", 0.2563, 0.9924, 0.7376], ["Ta", 0.9968, 0.3234, 0.9366], ["O", 0.4694, 0.9507, 0.8976], ["Ta", 0.7452, 0.6887, 0.716], ["Ta", 0.501, 0.8338, 0.8646], ["O", 0.6884, 0.8526, 0.6344], ["O", 0.1938, 0.8566, 0.6347], ["O", 0.3813, 0.4257, 0.818], ["Ga", 0.6909, 0.0244, 0.7548], ["O", 0.7577, 0.8313, 0.6903], ["O", 0.175, 0.3244, 0.6338], ["O", 0.144, 0.4859, 0.8104], ["O", 0.7323, 0.0893, 0.7944], ["Ta", 0.4441, 0.1173, 0.72], ["O", 0.9847, 0.595, 0.8601], ["O", 0.4546, 0.9368, 0.8355], ["Ta", 0.8106, 0.9864, 0.6635], ["O", 0.4898, 0.7111, 0.9014], ["Ta", 0.2921, 0.5232, 0.8369], ["O", 0.8597, 0.5574, 0.8007], ["O", 0.275, 0.7457, 0.9243], ["O", 0.0862, 0.0804, 0.8595], ["O", 0.8374, 0.3159, 0.8274], ["Ta", 0.805, 0.4968, 0.9389], ["O", 0.0248, 0.1746, 0.8057], ["O", 0.18, 0.2163, 0.7361], ["O", 0.8535, 0.1702, 0.9653], ["Ta", 0.3253, 0.956, 0.9306], ["O", 0.3652, 0.6477, 0.9651], ["O", 0.3225, 0.4994, 0.7485], ["O", 0.4852, 0.4666, 0.9653], ["Ta", 0.0258, 0.0367, 0.7346], ["O", 0.2481, 0.0878, 0.6842], ["O", 0.2804, 0.1305, 0.8145], ["O", 0.7749, 0.7012, 0.7587], ["O", 0.8253, 0.6438, 0.9649], ["Ga", 0.3557, 0.3781, 0.7248], ["O", 0.007, 0.513, 0.634], ["O", 0.985, 0.8496, 0.7178], ["O", 0.3551, 0.1758, 0.9664], ["O", 0.3427, 0.4062, 0.9174], ["O", 0.4662, 0.2918, 0.7308], ["Ta", 0.1967, 0.2145, 0.888], ["Ta", 0.6374, 0.1107, 0.8279], ["O", 0.4878, 0.6898, 0.8387], ["Ta", 0.8998, 0.5384, 0.6646], ["O", 0.2705, 0.6691, 0.8645], ["Ta", 0.6515, 0.1326, 0.903], ["Ta", 0.4522, 0.3211, 0.9362], ["O", 0.8438, 0.3622, 0.6816], ["O", 0.3263, 0.905, 0.6932], ["O", 0.1454, 0.3537, 0.9646], ["O", 0.04, 0.2093, 0.9123], ["Ta", 0.3392, 0.5977, 0.9259], ["O", 0.4654, 0.9747, 0.9623], ["Ta", 0.9276, 0.7341, 0.7834], ["Ga", 0.8152, 0.9847, 0.9469], ["O", 0.5463, 0.5765, 0.7191], ["Ta", 0.173, 0.1915, 0.6631], ["O", 0.296, 0.3702, 0.684], ["Ta", 0.9653, 0.3128, 0.7976], ["Ga", 0.7012, 0.2049, 0.6616], ["O", 0.4932, 0.5072, 0.6362], ["Ta", 0.0854, 0.0423, 0.8166], ["O", 0.0023, 0.1034, 0.6872], ["O", 0.8477, 0.6495, 0.6364], ["O", 0.5081, 0.1648, 0.9232], ["O", 0.4986, 0.0202, 0.6339], ["O", 0.9822, 0.8375, 0.8212], ["O", 0.0566, 0.668, 0.6894], ["O", 0.825, 0.1544, 0.6349], ["O", 0.6956, 0.3406, 0.6352], ["O", 0.7737, 0.5642, 0.6946], ["O", 0.1886, 0.8771, 0.8951], ["Ta", 0.4177, 0.6782, 0.73], ["O", 0.6874, 0.9902, 0.8587], ["O", 0.3818, 0.2626, 0.8679], ["O", 0.8202, 0.3213, 0.9201], ["O", 0.0318, 0.9667, 0.7742], ["O", 0.5495, 0.2089, 0.8125], ["O", 0.9334, 0.3383, 0.7618], ["O", 0.0013, 0.0277, 0.6357], ["O", 0.8621, 0.046, 0.7416], ["Ta", 0.4631, 0.3136, 0.8314], ["O", 0.2711, 0.7259, 0.7367], ["O", 0.5803, 0.0979, 0.7407], ["O", 0.575, 0.8294, 0.7497], ["O", 0.9782, 0.9963, 0.9626], ["O", 0.311, 0.1543, 0.634], ["O", 0.9644, 0.47, 0.9643], ["O", 0.657, 0.3428, 0.9658], ["O", 0.5204, 0.1633, 0.6802], ["O", 0.1309, 0.4939, 0.9132], ["O", 0.4105, 0.6734, 0.6897], ["Ga", 0.8283, 0.4839, 0.8374], ["O", 0.961, 0.6212, 0.9161], ["O", 0.6656, 0.8348, 0.9647], ["Ta", 0.1207, 0.6803, 0.8898], ["Ta", 0.341, 0.0035, 0.6581], ["O", 0.2139, 0.385, 0.8659], ["O", 0.1837, 0.872, 0.9617], ["O", 0.2688, 0.1351, 0.9167], ["O", 0.7536, 0.0395, 0.9151], ["Ga", 0.3805, 0.5527, 0.6589], ["Ta", 0.1534, 0.7948, 0.7217], ["O", 0.324, 0.6507, 0.6344], ["O", 0.7019, 0.0496, 0.682], ["O", 0.0563, 0.7199, 0.7591]]}, "definitions": "The barrier for holes is the channel's valence edge less the insulator's, and that for electrons is the insulator's conduction edge less the channel's. By our own rule, the glass's valence edge passes over one filled level for every 20 anions, which in oxides usually puts it 0.2 to 0.7 eV under the highest, and with nitrogen can put it further. Its conduction edge passes over up to as many empty levels that are spread over fewer than ten atoms.", "run_times": ["r²SCAN and HSE06 on the channel's crystal (8 atoms): 8 s on 16 vCPUs (Intel Xeon).", "melt, quench and vibrations of the glass with PET-MAD, 6 runs (99 atoms): 1,839 to 2,091 s each on 4 vCPUs (AMD EPYC).", "r²SCAN relaxation of the glass in the DFT code, 6 runs (99 atoms): 209 to 669 s each on 16 vCPUs (AMD EPYC, Intel Xeon).", "levels of the glass in the DFT code, once with HSE06 and twice with dielectric-dependent PBE0, 6 runs (99 atoms): 285 to 848 s each on 16 vCPUs (AMD EPYC).", "melt and quench of the insulator on the channel with PET-MAD, 10 runs (279 atoms): 1,300 to 1,886 s each on 16 vCPUs (AMD EPYC).", "r²SCAN relaxation of the stack in the DFT code, 10 runs (375 atoms): 225 to 409 s each on 16 vCPUs (AMD EPYC)."]}